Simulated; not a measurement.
{"formula": "Mn2CoGe", "space_group": "Imm2", "property": "magnetocrystalline anisotropy and orbital moments", "method": {"name": "r²SCAN with spin–orbit coupling, in the projected form, by second variation, summed by tetrahedra", "program": "dft", "known_error": "On 20 ferromagnetic metals in our tests, given their measured structures and orders, it had the measured easy direction for 16 and the anisotropy constant within a factor of two for 10, but another order can reverse its sign. r²SCAN has no unique form for spins that can tilt. On 60 random magnets with small cells, in the DFT code but with smearing, older PAW data and coarser k-meshes, the spin–orbit part in its multicollinear form, which we trust less, differed from the projected form's by a median of 21%, and had the other sign for 6. In the projected form, second variation came within 10% of self-consistent runs for 56 of the 58 of those that had both."}, "notes": ["The remaining notes are on the crystal's structure and ground state.", "r²SCAN can give a metal moments that are too large, or that the real one lacks, and can choose the wrong order.", "r²SCAN's large moments on Mn made several metals' volumes over 5% too large in our tests."], "structure": {"cell": {"a": 3.333, "b": 3.971, "c": 7.92}, "sites": [["Mn", "2a", 0, 0, 0], ["Mn", "2b", 0, 0.5, 0.2506], ["Co", "2a", 0, 0, 0.5024], ["Ge", "2b", 0, 0.5, 0.7565]], "relaxed_in": "r²SCAN", "starting_structure": "a calculated one from the Materials Project"}, "values": {"anisotropy_constant_MJ_per_m3": 0.27, "anisotropy_energy_meV_per_magnetic_atom": 0.03, "easy_axis": "a", "hard_axis": "c", "direction_is_clear_of_the_k_point_error": true, "orbital_moments_μB": {"spins along a": {"Mn1": 0.017, "Mn2": 0.011, "Co": 0.066}, "spins along b": {"Mn1": 0.011, "Mn2": 0.017, "Co": 0.06}}}, "ground_state": {"method": "r²SCAN", "program": "dft", "energy_above_hull_meV_per_atom": null, "magnetic_order": "antiferromagnetic"}, "notes_on_the_results": {"notes": ["In the calculated order, spins are opposed in all of the Mn1–Mn2 pairs at 2.58 Å and in none of the Co–Mn1 pairs at 2.59 Å. An element's sites are numbered as they come in the structure. The real crystal's pattern can be another.", "Spin–orbit coupling is added to the collinear state by second variation. In r²SCAN the spin moments within atomic spheres are Mn1 ±3.51, Mn2 ±3.41, Co ±1.79, Ge ±0.08 μB. The magnetic atoms are taken to be those of Mn1, Mn2 and Co.", "The easiest direction is a. Spins along b cost 0.0296 meV per magnetic atom more, and along c, the hardest, 0.1385. The barrier between the first two is K = 0.271 MJ/m³, to within about 0.015 from the k-points and how they are summed.", "In meV per magnetic atom, the energy along b less that along a is made of +0.052 from spin–orbit coupling in second variation with smearing, −0.002 from removing the smearing and −0.020 from the dipolar fields between the atoms (without a sample's shape). Half the change in each element's spin–orbit energy is Mn −0.014, Co +0.058, Ge +0.009. That splits what two elements cause together equally between them, and would add up to the first part if second order were exact.", "Orbital moments are means over a site's atoms, projected on orthogonalised (Löwdin) atomic orbitals, in second variation, and positive where parallel to the atom's spin.", "The dipolar part is summed over the spin density of the run without spin–orbit coupling. It leaves out each atom's field on itself, taking an atom to be all the points that lie nearest to it. With touching spheres as the atoms, it would be −0.021 meV per magnetic atom, in place of −0.020.", "In its projected form, r²SCAN sees the spin density only along the direction that is being tested, so a tilt of the spins away from that direction has no exchange field.", "The finest k-mesh has 3,920 points. The directions' energies are summed on it by tetrahedra, which have no smearing but converge more slowly with the k-mesh. The density, the spin and orbital moments and the elements' shares have a Gaussian smearing of 0.1 eV. The PAW data and the cutoff, of 561 eV, are the defaults of the DFT code.", "The anisotropy is for 0 K, and includes the dipolar energy. We haven't tested the orbital moments against measurements. The anisotropy belongs to the distorted crystal, and can be quite different in space group F-43m, with which the relaxation began.", "The remaining notes are on the crystal's structure and ground state.", "The crystal's relaxation began in space group F-43m with 4 atoms in the primitive cell, and didn't keep that symmetry.", "The energy above the hull isn't given."]}, "run_times": {"this_property": ["r²SCAN single point (8 atoms, 490 k-points, spin-polarised): 27 s on 4 vCPUs (Intel Xeon).", "NumPy and SciPy, dipolar sum over the spin density: 3 s on 4 vCPUs (Intel Xeon).", "r²SCAN single point with force-theorem magnetic anisotropy, continued from the converged state (8 atoms, 490 k-points, 3,920-point k-mesh for the non-self-consistent bands, spin-polarised): 8.7 min on 4 vCPUs (Intel Xeon).", "Together these used 37 vCPU-minutes."]}}